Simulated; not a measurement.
{"formula": "AuGaS2", "space_group": "Cc", "property": "point defect", "of": {"defect": "interstitial H"}, "method": {"name": "DD-RSH-CAM supercell at one k-point, with the atoms held where r²SCAN left them after a search in PBEsol, and corrected for its size", "program": "VASP 6.6.1, with our DFT code for the band gap and the permittivities, and pydefect 0.10.1 for the correction", "known_error": "Hydrogen's levels were 0.13 eV from measured ones on average in eight semiconductors."}, "notes": ["Charges from +1 to −1 were calculated, in a supercell of 48 atoms whose images lie 10.6 Å apart. There, at one mean-value k-point, away from Γ, VASP relaxed 13 defect structures with PBEsol, and then, with r²SCAN, the best at each charge that the defect held. A relaxation stops, often at its first step in the second functional, once it is predicted to gain under 4 meV more in the first or 8 meV in the second, and that gain is counted. One that runs out of steps may have up to 50 meV left. The size correction (after Kumagai and Oba) uses a static permittivity of 8.5 to 10.8 by axis.", "Only its likeliest places were calculated, so a lower one may have been missed. Only the nearest neighbours are listed, so longer bonds may be left out.", "The remaining notes are on the crystal's structure and ground state.", "The gap in r²SCAN is typically 20 to 30% too narrow, by our tests.", "With spin–orbit coupling a gap in r²SCAN is usually too narrow, so it needn't be nearer the real one than the gap without."], "caution": "The crystal's structure or ground state is in some doubt; see the notes after the results.", "structure": {"cell": {"a": 8.648, "b": 8.611, "c": 6.265, "beta": 131.18}, "sites": [["Au", "4a", 0, 0.0125, 0], ["Ga", "4a", 0.0865, 0.3797, 0.4597], ["S", "4a", 0.1691, 0.38, 0.1793], ["S", "4a", 0.2568, 0.1706, 0.7707]], "relaxed_in": "r²SCAN", "starting_structure": "a calculated one from the Alexandria database"}, "values": {"host_band_gap_eV": 2.6, "stable_charges": [1, -1], "transition_levels": [{"charges": "+1/-1", "above_valence_band_eV": 1.73, "below_conduction_band_eV": 0.87}]}, "ground_state": {"method": "r²SCAN", "program": "our DFT code", "energy_above_hull_meV_per_atom": 34, "magnetic_order": "none"}, "notes_on_the_results": {"notes": ["VASP then ran DD-RSH-CAM on four of the defect's structures and on the perfect cell, with the atoms held. Those are the states that were stable in r²SCAN or might become so, and the hybrid hasn't tested any other charge. The valence-band top is the perfect cell's highest level, moved by r²SCAN's step from its k-point to the true top, and the gap of 2.6 eV is DD-RSH-CAM's by our DFT code. These values leave out spin–orbit coupling, which narrows the ground state's gap by 0.15 eV. DD-RSH-CAM's share of exact exchange falls from 100% at short range to 15% at long range, which is the inverse of the crystal's electronic permittivity, and is half way between at 0.4 Å. Where a band edge is made of d levels whose shell isn't full, DD-RSH-CAM's gap can be far too wide: by 1 to 3 eV in the monoxides from MnO to NiO (Liu et al., 2020, J. Phys.: Condens. Matter 32, 015502). In our tests it is 0.7 eV too wide in TiO₂, whose shell is empty, and in LiCoO₂, whose cobalt has no moment, it is 6.5 eV where HSE06 gives 4.2.", "As the Fermi level rises through the gap, the defect's charge goes from +1 to −1. (+1/−1) lies 1.73 eV above the valence-band top and 0.87 eV below the conduction-band bottom. It takes more than one electron at once (negative U), and there the charge 0 lies 0.35 eV higher.", "Counting from the valence-band top, the study from r²SCAN's energies, in HSE06's gap of 2.1 eV, has (+1/−1) at 1.36 eV. That puts (+1/−1) 0.79 eV below HSE06's conduction-band bottom.", "At a charge of +1, it has 1 S at 1.37 Å. At a charge of −1, it has 1 Ga at 1.66 Å and 1 Au at 1.85 Å.", "The remaining notes are on the crystal's structure and ground state.", "Learned potentials relaxed some other structures of this formula and put them higher, and DFT didn't calculate them, so one may still be lower."]}, "run_times": {"this_property": ["Our DFT code, r²SCAN DFPT permittivity and Born charges with their ground state (8 atoms, 100 k-points, further k-points of its own for the field's response): 38 s on 16 vCPUs (AMD EPYC).", "Our DFT code, RPA@r²SCAN dielectric matrix at one q-point with its ground state (8 atoms, 4 k-points, 732 empty bands, 150 eV screening cutoff): 35 s on 16 vCPUs (Intel Xeon).", "Our DFT code, DD-RSH-CAM single point (8 atoms, 60 k-points): 79 s on 16 vCPUs (Intel Xeon).", "Our DFT code, DD-RSH-CAM's screened stand-in single point with band energies (8 atoms, 60 k-points, bands at 4 k-points): 67 s on 16 vCPUs (AMD EPYC).", "Our DFT code, r²SCAN single point (8 atoms, 60 k-points): 22 s on 4 vCPUs (Intel Xeon).", "Our DFT code, HSE06 single point with band energies (8 atoms, 60 k-points, bands at 4 k-points): 75 s on 16 vCPUs (Intel Xeon).", "Our DFT code, r²SCAN single point with band energies (8 atoms, 5×5×5 k-mesh, bands at 4 k-points): 6 s on 4 vCPUs (AMD EPYC).", "Our DFT code, r²SCAN DFPT Γ-point phonons, permittivity and Born charges with their ground state (8 atoms, 100 k-points, further k-points of its own for the field's response): 90 s on 16 vCPUs (Intel Xeon).", "pydefect, finite-size charge corrections, 23 runs: 2 to 4 s each on 4 vCPUs, summing to 53 s.", "Its runs, timed or not, include those on the perfect crystal, and the semilocal search for the defect's structures."]}}